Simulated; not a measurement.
{"formula": "HfAg", "space_group": "P4/nmm", "property": "relaxed structure and ground state", "method": {"name": "PBE0", "program": "dft", "in_general": "The crystal is relaxed with density functional theory in a plane-wave PAW code, using PBE0, a hybrid functional with a quarter of exact exchange, with spin. DFT starts from a learned potential's guess (PET-MAD or PET-OMat) where that lies near the starting structure, and from the starting structure too where the guess goes far. A few collinear magnetic orders are tried wherever a moment survives, and the relaxation keeps the starting symmetry unless such an order lowers it. All this is at 0 K, for perfectly ordered crystals, without zero-point energy, spin–orbit coupling, a Hubbard U or long-range dispersion forces. Here r²SCAN relaxes each crystal first and searches its magnetic orders. PBE0 then relaxes it again on a coarser k-mesh, and its energy is corrected to the usual mesh by the change that r²SCAN shows between the two. In HSE06, where we tested it, that leaves an error of about 2 meV per atom in an insulator, and up to 20 in a metal. Where both functionals give a crystal no moments and a gap of over 0.15 eV, and r²SCAN shows that the coarser mesh displaces its structure, that is corrected in the same way."}, "notes": ["PBE0 began from r²SCAN's result, and ran on a coarser k-mesh. Its energy is corrected to the usual mesh by the change that r²SCAN shows between the two, which in a metal leaves it uncertain by 5 to 20 meV per atom."], "values": {"volume_Å3_per_atom": 19.61, "density_g_per_cm3": 12.12, "formation_energy_eV_per_atom": -0.109, "band_gap_eV": 0.0, "magnetic_order": "none"}, "structure": {"origin_choice": 2, "cell": {"a": 3.441, "c": 6.626}, "sites": [["Hf", "2c", 0.25, 0.25, 0.1416], ["Ag", "2c", 0.25, 0.25, 0.6142]], "relaxed_in": "PBE0", "starting_structure": "a calculated one from the Materials Project", "before_relaxation": {"space_group": "P4/nmm", "origin_choice": 2, "cell": {"a": 3.422, "c": 6.572}, "sites": [["Hf", "2c", 0.25, 0.25, 0.1415], ["Ag", "2c", 0.25, 0.25, 0.6159]]}}, "notes_on_the_results": {"notes": ["Relaxed HfAg: space group P4/nmm, 4 atoms in the primitive cell, 19.61 Å³ per atom, 12.12 g/cm³", "Neighbours: Hf has 6 Ag (4 at 2.92, 1 at 3.13 and 1 at 3.49 Å) and 8 Hf (4 at 3.07 and 4 at 3.44 Å). Ag has 4 Ag at 2.87 Å and 6 Hf (4 at 2.92, 1 at 3.13 and 1 at 3.49 Å) [4 more Ag at 3.44 Å].", "Formation energy: −0.109 eV per atom, from hcp Hf (space group P6_3/mmc) and fcc Ag (space group Fm-3m).", "Magnetism: no moments. No lower state with moments came from a search in r²SCAN.", "r²SCAN had relaxed the crystal to 19.31 Å³ per atom.", "Band gap (PBE0): none, so it is a metal."]}, "run_times": {"this_calculation": ["r²SCAN single point, 6 runs (4 atoms): from 5 s (405 k-points) to 14 s (2,700 k-points) on 4 vCPUs, summing to 52 s.", "r²SCAN relaxation (4 atoms, 486 k-points, 5 steps): 13 s on 4 vCPUs (AMD EPYC).", "r²SCAN relaxation (4 atoms, 2,700 k-points, 5 steps): 14 s on 16 vCPUs (AMD EPYC).", "PBE0 relaxation (4 atoms, 405 k-points, 5 steps): 4.2 min on 16 vCPUs (Intel Xeon).", "Together these used 75 vCPU-minutes."]}}